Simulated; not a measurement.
{"material": "amorphous Al₀.₉Mg₀.₁O₁.₄₅ on GaN", "family": "amorphous insulators on GaN and silicon carbide", "design": {"channel": "GaN", "host": "Al", "guest": "Mg", "share": 0.1, "nitrogen": 0}, "what": "one periodic stack of amorphous Al₀.₉Mg₀.₁O₁.₄₅ and GaN(0001), with two interfaces", "formula": "Al48Ga120Mg5H18N120O86", "method": "Quenched from the melt with the learned potential PET-MAD, and partly relaxed in r²SCAN with the channel's inner planes held. The barriers use this stack's line-up, HSE06 edges for the channel, and dielectric-dependent PBE0 edges for the vibrating glass. The channel is two mirrored halves, whose backs are capped with hydrogen and face each other across a gap.", "check_against_measurements": {"summary": "Barriers for holes were compared with 18 photoemission values from three groups, mostly of simple oxides on GaN. A change of insulator within one group's values was 0.63 eV off, against 1.03 eV for predicting no change, but among the metal oxides alone it was hardly better than predicting no change. Barriers for electrons failed the same check (1.6 eV off, no better than no change), and oxynitrides, the interface's own dipole and the other properties are unchecked.", "properties": {"barrier for holes": {"bar": "missed, with an error in a change of 0.63 eV, where 0.5 was allowed and predicting no change gives 1.03", "least_change_taken_as_resolved": "0.65 eV"}}, "failed": {"barrier for electrons": "an error in a change of 1.63 eV, against a bar of 0.50 and 1.60 for predicting no change"}}, "known_limit": "Against 12 measured cases on GaN and SiC, ten of this method's conduction edges were within about 0.8 eV, as often high as low. MgO's was about 3 eV too low, and that of an oxide of Al and Ti 1.5 eV too high. So a change in the barrier for electrons between insulators was no better than predicting none.", "caveats": ["By our own rule, a cell is partly crystallised if its cations' strongest Bragg peak is over half a perfect crystal's. Glassy ones have 0.15 to 0.4 of it, and some lie between.", "The hybrid's gaps of these glasses can miss those of real films by about 2 eV either way. Silica's is 9.9 eV against a measured 8.9 (Afanas'ev and Stesmans, 2000), and MgO's barriers on GaN are 2.3 eV for holes and 0.1 for electrons, against a measured 1.2 and 2.8 (Supardan and colleagues, 2019)."], "against_photoemission": "This very pair wasn't compared. In the check's Al₂O₃ on GaN, the insulator's conduction edge over the channel's valence edge is 0.13 eV above the median of 3 series of measurements (whose values span 0.8 eV), and the barrier for holes is within 0.1 eV of the median of 2 series of measurements (whose values span 0.8 eV). This design may miss by another amount.", "quench_ps": 13.8, "partly_crystallised": false, "strongest_bragg_peak_of_the_cations": 0.227, "barriers_ev": {"electrons": 2.474, "holes": 1.454}, "r2scan_gap_at_one_k_point_ev": 1.51, "largest_force_left_ev_angstrom": 0.041, "structure_from_learned_potential": {"lattice_angstrom": [[9.567, 5.524, 0.0], [-9.567, 5.524, 0.0], [0.0, 0.0, 46.391]], "sites_fractional": [["Ga", 0.011, 0.4989, 0.6005], ["Ga", 0.176, 0.8321, 0.6072], ["Ga", 0.004, 0.0123, 0.6098], ["Ga", 0.1736, 0.3354, 0.6043], ["Ga", 0.3432, 0.6684, 0.602], ["Ga", 0.3341, 0.1683, 0.6044], ["Ga", 0.5032, 0.495, 0.6031], ["Ga", 0.6698, 0.8271, 0.6038], ["Ga", 0.5088, 0.0005, 0.6068], ["Ga", 0.6705, 0.3328, 0.6075], ["Ga", 0.8405, 0.6681, 0.598], ["Ga", 0.8382, 0.1712, 0.6044], ["N", 0.175, 0.6711, 0.5898], ["N", 0.3385, 0.999, 0.593], ["N", 0.1637, 0.1644, 0.5901], ["N", 0.3396, 0.5007, 0.5898], ["N", 0.5079, 0.8353, 0.5898], ["N", 0.5083, 0.3313, 0.5905], ["N", 0.6722, 0.6628, 0.5896], ["N", 0.8347, 0.9988, 0.5926], ["N", 0.6702, 0.1697, 0.5918], ["N", 0.8387, 0.4993, 0.5915], ["N", 0.0079, 0.8404, 0.5952], ["N", 0.0068, 0.332, 0.5885], ["Ga", 0.1683, 0.6683, 0.5482], ["Ga", 0.3348, 0.0002, 0.55], ["Ga", 0.1657, 0.1663, 0.549], ["Ga", 0.3331, 0.4993, 0.5482], ["Ga", 0.5012, 0.8345, 0.5484], ["Ga", 0.5012, 0.3323, 0.5489], ["Ga", 0.6655, 0.6662, 0.5475], ["Ga", 0.8343, 0.0004, 0.5498], ["Ga", 0.6667, 0.1669, 0.5496], ["Ga", 0.8325, 0.4973, 0.5482], ["Ga", 0.0038, 0.8377, 0.5493], ["Ga", 0.0011, 0.332, 0.5477], ["N", 0.0, 0.5, 0.535], ["N", 0.1667, 0.8333, 0.535], ["N", 0.0, 0.0, 0.535], ["N", 0.1667, 0.3333, 0.535], ["N", 0.3333, 0.6667, 0.535], ["N", 0.3333, 0.1667, 0.535], ["N", 0.5, 0.5, 0.535], ["N", 0.6667, 0.8333, 0.535], ["N", 0.5, 0.0, 0.535], ["N", 0.6667, 0.3333, 0.535], ["N", 0.8333, 0.6667, 0.535], ["N", 0.8333, 0.1667, 0.535], ["Ga", 0.0, 0.5, 0.4928], ["Ga", 0.1667, 0.8333, 0.4928], ["Ga", 0.0, 0.0, 0.4928], ["Ga", 0.1667, 0.3333, 0.4928], ["Ga", 0.3333, 0.6667, 0.4928], ["Ga", 0.3333, 0.1667, 0.4928], ["Ga", 0.5, 0.5, 0.4928], ["Ga", 0.6667, 0.8333, 0.4928], ["Ga", 0.5, 0.0, 0.4928], ["Ga", 0.6667, 0.3333, 0.4928], ["Ga", 0.8333, 0.6667, 0.4928], ["Ga", 0.8333, 0.1667, 0.4928], ["N", 0.1667, 0.6667, 0.479], ["N", 0.3333, 1.0, 0.479], ["N", 0.1667, 0.1667, 0.479], ["N", 0.3333, 0.5, 0.479], ["N", 0.5, 0.8333, 0.479], ["N", 0.5, 0.3333, 0.479], ["N", 0.6667, 0.6667, 0.479], ["N", 0.8333, 1.0, 0.479], ["N", 0.6667, 0.1667, 0.479], ["N", 0.8333, 0.5, 0.479], ["N", 0.0, 0.8333, 0.479], ["N", 1.0, 0.3333, 0.479], ["Ga", 0.1667, 0.6667, 0.4369], ["Ga", 0.3333, 1.0, 0.4369], ["Ga", 0.1667, 0.1667, 0.4369], ["Ga", 0.3333, 0.5, 0.4369], ["Ga", 0.5, 0.8333, 0.4369], ["Ga", 0.5, 0.3333, 0.4369], ["Ga", 0.6667, 0.6667, 0.4369], ["Ga", 0.8333, 1.0, 0.4369], ["Ga", 0.6667, 0.1667, 0.4369], ["Ga", 0.8333, 0.5, 0.4369], ["Ga", 0.0, 0.8333, 0.4369], ["Ga", 1.0, 0.3333, 0.4369], ["N", 0.0, 0.5, 0.4231], ["N", 0.1667, 0.8333, 0.4231], ["N", 0.0, 0.0, 0.4231], ["N", 0.1667, 0.3333, 0.4231], ["N", 0.3333, 0.6667, 0.4231], ["N", 0.3333, 0.1667, 0.4231], ["N", 0.5, 0.5, 0.4231], ["N", 0.6667, 0.8333, 0.4231], ["N", 0.5, 0.0, 0.4231], ["N", 0.6667, 0.3333, 0.4231], ["N", 0.8333, 0.6667, 0.4231], ["N", 0.8333, 0.1667, 0.4231], ["Ga", 0.0, 0.5, 0.3809], ["Ga", 0.1667, 0.8333, 0.3809], ["Ga", 0.0, 0.0, 0.3809], ["Ga", 0.1667, 0.3333, 0.3809], ["Ga", 0.3333, 0.6667, 0.3809], ["Ga", 0.3333, 0.1667, 0.3809], ["Ga", 0.5, 0.5, 0.3809], ["Ga", 0.6667, 0.8333, 0.3809], ["Ga", 0.5, 0.0, 0.3809], ["Ga", 0.6667, 0.3333, 0.3809], ["Ga", 0.8333, 0.6667, 0.3809], ["Ga", 0.8333, 0.1667, 0.3809], ["N", 0.1667, 0.6667, 0.3671], ["N", 0.3333, 1.0, 0.3671], ["N", 0.1667, 0.1667, 0.3671], ["N", 0.3333, 0.5, 0.3671], ["N", 0.5, 0.8333, 0.3671], ["N", 0.5, 0.3333, 0.3671], ["N", 0.6667, 0.6667, 0.3671], ["N", 0.8333, 1.0, 0.3671], ["N", 0.6667, 0.1667, 0.3671], ["N", 0.8333, 0.5, 0.3671], ["N", 0.0, 0.8333, 0.3671], ["N", 1.0, 0.3333, 0.3671], ["H", 0.3333, 1.0, 0.3451], ["H", 0.1667, 0.1667, 0.3451], ["H", 0.3333, 0.5, 0.3451], ["H", 0.5, 0.8333, 0.3451], ["H", 0.6667, 0.6667, 0.3451], ["H", 0.6667, 0.1667, 0.3451], ["H", 0.8333, 0.5, 0.3451], ["H", 0.0, 0.8333, 0.3451], ["H", 1.0, 0.3333, 0.3451], ["Ga", 0.9951, 0.4917, 0.9985], ["Ga", 0.165, 0.8338, 0.0026], ["Ga", 0.9983, 0.9983, 0.9984], ["Ga", 0.163, 0.3261, 0.9995], ["Ga", 0.3291, 0.6599, 0.9996], ["Ga", 0.3315, 0.1682, 0.0014], ["Ga", 0.4997, 0.5008, 0.0016], ["Ga", 0.6626, 0.831, 0.9993], ["Ga", 0.4918, 0.9968, 0.0026], ["Ga", 0.6633, 0.3332, 0.0003], ["Ga", 0.8369, 0.6691, 0.0035], ["Ga", 0.8248, 0.161, 0.9983], ["N", 0.1619, 0.6605, 0.0122], ["N", 0.33, 0.9988, 0.0161], ["N", 0.1621, 0.1621, 0.0143], ["N", 0.3315, 0.4963, 0.0143], ["N", 0.4945, 0.8286, 0.0139], ["N", 0.5016, 0.3368, 0.0144], ["N", 0.6674, 0.6694, 0.0144], ["N", 0.8278, 0.9986, 0.0123], ["N", 0.6621, 0.1658, 0.0133], ["N", 0.8334, 0.4972, 0.0141], ["N", 0.9999, 0.834, 0.0158], ["N", 0.9918, 0.3255, 0.0132], ["Ga", 0.166, 0.6653, 0.0555], ["Ga", 0.333, 0.0001, 0.0571], ["Ga", 0.1657, 0.1659, 0.0558], ["Ga", 0.3328, 0.4992, 0.056], ["Ga", 0.4993, 0.8321, 0.056], ["Ga", 0.5005, 0.3338, 0.0564], ["Ga", 0.6667, 0.6675, 0.0564], ["Ga", 0.833, 0.0001, 0.0552], ["Ga", 0.667, 0.1671, 0.0559], ["Ga", 0.834, 0.4992, 0.0561], ["Ga", 0.0004, 0.8345, 0.0569], ["Ga", 0.9988, 0.332, 0.0554], ["N", 0.0, 0.5, 0.0698], ["N", 0.1667, 0.8333, 0.0698], ["N", 0.0, 0.0, 0.0698], ["N", 0.1667, 0.3333, 0.0698], ["N", 0.3333, 0.6667, 0.0698], ["N", 0.3333, 0.1667, 0.0698], ["N", 0.5, 0.5, 0.0698], ["N", 0.6667, 0.8333, 0.0698], ["N", 0.5, 0.0, 0.0698], ["N", 0.6667, 0.3333, 0.0698], ["N", 0.8333, 0.6667, 0.0698], ["N", 0.8333, 0.1667, 0.0698], ["Ga", 0.0, 0.5, 0.112], ["Ga", 0.1667, 0.8333, 0.112], ["Ga", 0.0, 0.0, 0.112], ["Ga", 0.1667, 0.3333, 0.112], ["Ga", 0.3333, 0.6667, 0.112], ["Ga", 0.3333, 0.1667, 0.112], ["Ga", 0.5, 0.5, 0.112], ["Ga", 0.6667, 0.8333, 0.112], ["Ga", 0.5, 0.0, 0.112], ["Ga", 0.6667, 0.3333, 0.112], ["Ga", 0.8333, 0.6667, 0.112], ["Ga", 0.8333, 0.1667, 0.112], ["N", 0.1667, 0.6667, 0.1258], ["N", 0.3333, 1.0, 0.1258], ["N", 0.1667, 0.1667, 0.1258], ["N", 0.3333, 0.5, 0.1258], ["N", 0.5, 0.8333, 0.1258], ["N", 0.5, 0.3333, 0.1258], ["N", 0.6667, 0.6667, 0.1258], ["N", 0.8333, 1.0, 0.1258], ["N", 0.6667, 0.1667, 0.1258], ["N", 0.8333, 0.5, 0.1258], ["N", 0.0, 0.8333, 0.1258], ["N", 1.0, 0.3333, 0.1258], ["Ga", 0.1667, 0.6667, 0.168], ["Ga", 0.3333, 1.0, 0.168], ["Ga", 0.1667, 0.1667, 0.168], ["Ga", 0.3333, 0.5, 0.168], ["Ga", 0.5, 0.8333, 0.168], ["Ga", 0.5, 0.3333, 0.168], ["Ga", 0.6667, 0.6667, 0.168], ["Ga", 0.8333, 1.0, 0.168], ["Ga", 0.6667, 0.1667, 0.168], ["Ga", 0.8333, 0.5, 0.168], ["Ga", 0.0, 0.8333, 0.168], ["Ga", 1.0, 0.3333, 0.168], ["N", 0.0, 0.5, 0.1818], ["N", 0.1667, 0.8333, 0.1818], ["N", 0.0, 0.0, 0.1818], ["N", 0.1667, 0.3333, 0.1818], ["N", 0.3333, 0.6667, 0.1818], ["N", 0.3333, 0.1667, 0.1818], ["N", 0.5, 0.5, 0.1818], ["N", 0.6667, 0.8333, 0.1818], ["N", 0.5, 0.0, 0.1818], ["N", 0.6667, 0.3333, 0.1818], ["N", 0.8333, 0.6667, 0.1818], ["N", 0.8333, 0.1667, 0.1818], ["Ga", 0.0, 0.5, 0.2239], ["Ga", 0.1667, 0.8333, 0.2239], ["Ga", 0.0, 0.0, 0.2239], ["Ga", 0.1667, 0.3333, 0.2239], ["Ga", 0.3333, 0.6667, 0.2239], ["Ga", 0.3333, 0.1667, 0.2239], ["Ga", 0.5, 0.5, 0.2239], ["Ga", 0.6667, 0.8333, 0.2239], ["Ga", 0.5, 0.0, 0.2239], ["Ga", 0.6667, 0.3333, 0.2239], ["Ga", 0.8333, 0.6667, 0.2239], ["Ga", 0.8333, 0.1667, 0.2239], ["N", 0.1667, 0.6667, 0.2377], ["N", 0.3333, 1.0, 0.2377], ["N", 0.1667, 0.1667, 0.2377], ["N", 0.3333, 0.5, 0.2377], ["N", 0.5, 0.8333, 0.2377], ["N", 0.5, 0.3333, 0.2377], ["N", 0.6667, 0.6667, 0.2377], ["N", 0.8333, 1.0, 0.2377], ["N", 0.6667, 0.1667, 0.2377], ["N", 0.8333, 0.5, 0.2377], ["N", 0.0, 0.8333, 0.2377], ["N", 1.0, 0.3333, 0.2377], ["H", 0.3333, 1.0, 0.2597], ["H", 0.1667, 0.1667, 0.2597], ["H", 0.3333, 0.5, 0.2597], ["H", 0.5, 0.8333, 0.2597], ["H", 0.6667, 0.6667, 0.2597], ["H", 0.6667, 0.1667, 0.2597], ["H", 0.8333, 0.5, 0.2597], ["H", 0.0, 0.8333, 0.2597], ["H", 1.0, 0.3333, 0.2597], ["Al", 0.9953, 0.824, 0.9481], ["Al", 0.0155, 0.2445, 0.7811], ["O", 0.56, 0.8188, 0.8332], ["Mg", 0.0258, 0.8408, 0.7406], ["O", 0.185, 0.9336, 0.765], ["O", 0.9887, 0.052, 0.6491], ["Al", 0.5058, 0.9113, 0.8107], ["Al", 0.2145, 0.7936, 0.8377], ["O", 0.804, 0.3377, 0.9057], ["O", 0.5443, 0.5398, 0.9615], ["O", 0.5671, 0.067, 0.8689], ["O", 0.7192, 0.2701, 0.7628], ["O", 0.9925, 0.9947, 0.7222], ["Mg", 0.1973, 0.1714, 0.8487], ["Al", 0.2064, 0.4874, 0.8246], ["O", 0.2537, 0.8485, 0.8737], ["Al", 0.8871, 0.3844, 0.6609], ["Al", 0.9953, 0.8804, 0.8103], ["O", 0.4691, 0.9823, 0.9623], ["O", 0.8835, 0.5035, 0.7998], ["O", 0.1433, 0.0494, 0.8124], ["Al", 0.728, 0.694, 0.7691], ["Al", 0.6823, 0.4802, 0.7991], ["O", 0.118, 0.2041, 0.6914], ["O", 0.1669, 0.8639, 0.9632], ["O", 0.6899, 0.3221, 0.7109], ["O", 0.8256, 0.295, 0.8442], ["O", 0.7443, 0.8232, 0.8867], ["O", 0.7005, 0.3747, 0.9594], ["O", 0.1095, 0.3024, 0.8372], ["O", 0.3523, 0.6844, 0.6425], ["O", 0.0909, 0.4215, 0.7911], ["Mg", 0.8302, 0.9942, 0.7394], ["O", 0.9718, 0.8246, 0.6765], ["Al", 0.3582, 0.9756, 0.7618], ["O", 0.3232, 0.0117, 0.9128], ["Al", 0.185, 0.631, 0.6572], ["O", 0.547, 0.7676, 0.6896], ["O", 0.868, 0.8654, 0.8333], ["O", 0.1852, 0.3475, 0.6442], ["Al", 0.4678, 0.1396, 0.8177], ["O", 0.6916, 0.512, 0.762], ["Al", 0.6916, 0.528, 0.9491], ["O", 0.1378, 0.6036, 0.8333], ["Al", 0.3345, 0.6821, 0.7699], ["O", 0.3119, 0.1922, 0.6408], ["O", 0.4031, 0.131, 0.783], ["Al", 0.4792, 0.3542, 0.8634], ["Al", 0.3564, 0.1415, 0.7089], ["O", 0.6022, 0.0905, 0.8105], ["O", 0.1721, 0.6666, 0.7637], ["O", 0.3215, 0.6196, 0.9593], ["O", 0.1639, 0.815, 0.7131], ["O", 0.3943, 0.4906, 0.6867], ["Al", 0.3285, 0.0112, 0.9504], ["O", 0.7614, 0.1443, 0.9562], ["Mg", 0.0748, 0.6251, 0.7188], ["Al", 0.1337, 0.199, 0.7312], ["Al", 0.7804, 0.4465, 0.7401], ["Al", 0.7012, 0.2378, 0.8722], ["O", 0.4965, 0.4778, 0.642], ["O", 0.9234, 0.5396, 0.6814], ["Al", 0.1533, 0.9154, 0.8928], ["O", 0.6124, 0.8229, 0.959], ["O", 0.3445, 0.5516, 0.8512], ["Al", 0.6069, 0.9721, 0.9445], ["Al", 0.7778, 0.4779, 0.8909], ["O", 0.1764, 0.3921, 0.7303], ["Al", 0.4845, 0.6508, 0.9446], ["Al", 0.3024, 0.5353, 0.7102], ["Al", 0.6346, 0.1558, 0.7325], ["O", 0.7071, 0.5596, 0.912], ["O", 0.1557, 0.3268, 0.9614], ["O", 0.0395, 0.4995, 0.6392], ["Al", 0.0, 0.3416, 0.7234], ["O", 0.9674, 0.9543, 0.9611], ["Al", 0.2287, 0.105, 0.7777], ["O", 0.1811, 0.79, 0.6476], ["Al", 0.6301, 0.381, 0.6796], ["Al", 0.8189, 0.3215, 0.9433], ["Al", 0.9251, 0.2087, 0.8401], ["Al", 0.9013, 0.936, 0.867], ["Al", 0.0272, 0.5243, 0.7772], ["O", 0.3912, 0.2048, 0.8417], ["O", 0.9533, 0.4543, 0.742], ["O", 0.4816, 0.6097, 0.9078], ["O", 0.9495, 0.3102, 0.6881], ["Al", 0.506, 0.6347, 0.8282], ["O", 0.685, 0.7942, 0.7466], ["O", 0.5726, 0.5467, 0.8569], ["O", 0.8771, 0.2264, 0.6418], ["O", 0.8561, 0.0736, 0.8651], ["O", 0.3632, 0.168, 0.9639], ["Al", 0.1517, 0.8603, 0.6789], ["O", 0.8803, 0.5731, 0.8639], ["O", 0.4531, 0.2887, 0.6868], ["Al", 0.9668, 0.5868, 0.8334], ["O", 0.1888, 0.4785, 0.9077], ["O", 0.8491, 0.6653, 0.9633], ["Al", 0.747, 0.2531, 0.8028], ["O", 0.628, 0.61, 0.8026], ["O", 0.9893, 0.4494, 0.9573], ["O", 0.0176, 0.7962, 0.9131], ["O", 0.629, 0.3224, 0.8146], ["O", 0.8849, 0.6391, 0.7277], ["O", 0.2192, 0.0355, 0.6849], ["O", 0.7112, 0.3536, 0.6483], ["O", 0.361, 0.9256, 0.8221], ["Al", 0.0465, 0.0171, 0.6839], ["O", 0.5372, 0.9814, 0.6449], ["Al", 0.5626, 0.8174, 0.7262], ["Al", 0.1586, 0.4641, 0.9437], ["O", 0.8675, 0.1769, 0.8028], ["O", 0.5353, 0.9153, 0.9102], ["Al", 0.0223, 0.2301, 0.6618], ["O", 0.9043, 0.8075, 0.7769], ["O", 0.6194, 0.3391, 0.8768], ["O", 0.1975, 0.5914, 0.6929], ["O", 0.3292, 0.3309, 0.8807], ["O", 0.1292, 0.1899, 0.7714], ["O", 0.3628, 0.6018, 0.8], ["Al", 0.6389, 0.6458, 0.8892], ["Al", 0.3404, 0.3363, 0.6615], ["Al", 0.518, 0.8262, 0.6561], ["O", 0.6291, 0.7658, 0.6418], ["O", 0.4017, 0.6667, 0.7366], ["Mg", 0.6523, 0.9297, 0.8711], ["O", 0.0547, 0.7687, 0.8247], ["O", 0.4483, 0.068, 0.7286], ["O", 0.084, 0.0068, 0.8747], ["Al", 0.422, 0.9601, 0.8909], ["O", 0.4407, 0.8704, 0.7734], ["O", 0.2832, 0.1838, 0.7372], ["Al", 0.5577, 0.6154, 0.6688], ["Al", 0.8654, 0.6548, 0.6902], ["Al", 0.3193, 0.482, 0.887], ["O", 0.9383, 0.1951, 0.7453], ["O", 0.6851, 0.5691, 0.6824], ["O", 0.6577, 0.0066, 0.7276]]}, "structure_after_r2scan": {"lattice_angstrom": [[9.567, 5.524, 0.0], [-9.567, 5.524, 0.0], [0.0, 0.0, 46.391]], "sites_fractional": [["Ga", 0.0102, 0.4992, 0.6008], ["Ga", 0.1748, 0.8324, 0.6074], ["Ga", 0.0031, 0.0139, 0.6095], ["Ga", 0.173, 0.3361, 0.6042], ["Ga", 0.3415, 0.6684, 0.6024], ["Ga", 0.3332, 0.1698, 0.6047], ["Ga", 0.5021, 0.4958, 0.6036], ["Ga", 0.6686, 0.8278, 0.604], ["Ga", 0.5069, 0.0012, 0.6067], ["Ga", 0.6696, 0.3336, 0.6076], ["Ga", 0.8397, 0.6685, 0.5987], ["Ga", 0.837, 0.1718, 0.6045], ["N", 0.1741, 0.6717, 0.5899], ["N", 0.3369, 1.0, 0.593], ["N", 0.1631, 0.1655, 0.5899], ["N", 0.3392, 0.5017, 0.5898], ["N", 0.5065, 0.8355, 0.5899], ["N", 0.5079, 0.3328, 0.5907], ["N", 0.6715, 0.6635, 0.5899], ["N", 0.8334, 0.9994, 0.5924], ["N", 0.6691, 0.1703, 0.5917], ["N", 0.8382, 0.4999, 0.5914], ["N", 0.0073, 0.8411, 0.595], ["N", 0.0062, 0.3327, 0.5885], ["Ga", 0.1684, 0.6683, 0.5483], ["Ga", 0.3346, 0.0004, 0.5502], ["Ga", 0.1656, 0.1666, 0.549], ["Ga", 0.3332, 0.4995, 0.5484], ["Ga", 0.5009, 0.8345, 0.5486], ["Ga", 0.5013, 0.3327, 0.5491], ["Ga", 0.6655, 0.6662, 0.5479], ["Ga", 0.8341, 0.0005, 0.5499], ["Ga", 0.6665, 0.1671, 0.5497], ["Ga", 0.8325, 0.4976, 0.5485], ["Ga", 0.0037, 0.8378, 0.5496], ["Ga", 0.0011, 0.3321, 0.5479], ["N", 0.0, 0.5, 0.535], ["N", 0.1667, 0.8333, 0.535], ["N", 0.0, 0.0, 0.535], ["N", 0.1667, 0.3333, 0.535], ["N", 0.3333, 0.6667, 0.535], ["N", 0.3333, 0.1667, 0.535], ["N", 0.5, 0.5, 0.535], ["N", 0.6667, 0.8333, 0.535], ["N", 0.5, 0.0, 0.535], ["N", 0.6667, 0.3333, 0.535], ["N", 0.8333, 0.6667, 0.535], ["N", 0.8333, 0.1667, 0.535], ["Ga", 0.0, 0.5, 0.4928], ["Ga", 0.1667, 0.8333, 0.4928], ["Ga", 0.0, 0.0, 0.4928], ["Ga", 0.1667, 0.3333, 0.4928], ["Ga", 0.3333, 0.6667, 0.4928], ["Ga", 0.3333, 0.1667, 0.4928], ["Ga", 0.5, 0.5, 0.4928], ["Ga", 0.6667, 0.8333, 0.4928], ["Ga", 0.5, 0.0, 0.4928], ["Ga", 0.6667, 0.3333, 0.4928], ["Ga", 0.8333, 0.6667, 0.4928], ["Ga", 0.8333, 0.1667, 0.4928], ["N", 0.1667, 0.6667, 0.479], ["N", 0.3333, 1.0, 0.479], ["N", 0.1667, 0.1667, 0.479], ["N", 0.3333, 0.5, 0.479], ["N", 0.5, 0.8333, 0.479], ["N", 0.5, 0.3333, 0.479], ["N", 0.6667, 0.6667, 0.479], ["N", 0.8333, 1.0, 0.479], ["N", 0.6667, 0.1667, 0.479], ["N", 0.8333, 0.5, 0.479], ["N", 0.0, 0.8333, 0.479], ["N", 1.0, 0.3333, 0.479], ["Ga", 0.1667, 0.6667, 0.4369], ["Ga", 0.3333, 1.0, 0.4369], ["Ga", 0.1667, 0.1667, 0.4369], ["Ga", 0.3333, 0.5, 0.4369], ["Ga", 0.5, 0.8333, 0.4369], ["Ga", 0.5, 0.3333, 0.4369], ["Ga", 0.6667, 0.6667, 0.4369], ["Ga", 0.8333, 1.0, 0.4369], ["Ga", 0.6667, 0.1667, 0.4369], ["Ga", 0.8333, 0.5, 0.4369], ["Ga", 0.0, 0.8333, 0.4369], ["Ga", 1.0, 0.3333, 0.4369], ["N", 0.0, 0.5, 0.4231], ["N", 0.1667, 0.8333, 0.4231], ["N", 0.0, 0.0, 0.4231], ["N", 0.1667, 0.3333, 0.4231], ["N", 0.3333, 0.6667, 0.4231], ["N", 0.3333, 0.1667, 0.4231], ["N", 0.5, 0.5, 0.4231], ["N", 0.6667, 0.8333, 0.4231], ["N", 0.5, 0.0, 0.4231], ["N", 0.6667, 0.3333, 0.4231], ["N", 0.8333, 0.6667, 0.4231], ["N", 0.8333, 0.1667, 0.4231], ["Ga", 0.0, 0.5, 0.3809], ["Ga", 0.1667, 0.8333, 0.3809], ["Ga", 0.0, 0.0, 0.3809], ["Ga", 0.1667, 0.3333, 0.3809], ["Ga", 0.3333, 0.6667, 0.3809], ["Ga", 0.3333, 0.1667, 0.3809], ["Ga", 0.5, 0.5, 0.3809], ["Ga", 0.6667, 0.8333, 0.3809], ["Ga", 0.5, 0.0, 0.3809], ["Ga", 0.6667, 0.3333, 0.3809], ["Ga", 0.8333, 0.6667, 0.3809], ["Ga", 0.8333, 0.1667, 0.3809], ["N", 0.1667, 0.6667, 0.3671], ["N", 0.3333, 1.0, 0.3671], ["N", 0.1667, 0.1667, 0.3671], ["N", 0.3333, 0.5, 0.3671], ["N", 0.5, 0.8333, 0.3671], ["N", 0.5, 0.3333, 0.3671], ["N", 0.6667, 0.6667, 0.3671], ["N", 0.8333, 1.0, 0.3671], ["N", 0.6667, 0.1667, 0.3671], ["N", 0.8333, 0.5, 0.3671], ["N", 0.0, 0.8333, 0.3671], ["N", 1.0, 0.3333, 0.3671], ["H", 0.3333, 1.0, 0.3451], ["H", 0.1667, 0.1667, 0.3451], ["H", 0.3333, 0.5, 0.3451], ["H", 0.5, 0.8333, 0.3451], ["H", 0.6667, 0.6667, 0.3451], ["H", 0.6667, 0.1667, 0.3451], ["H", 0.8333, 0.5, 0.3451], ["H", 0.0, 0.8333, 0.3451], ["H", 1.0, 0.3333, 0.3451], ["Ga", 0.9931, 0.4924, 0.9986], ["Ga", 0.1631, 0.8345, 0.0024], ["Ga", 0.9963, 0.9991, 0.9984], ["Ga", 0.1613, 0.3274, 0.9992], ["Ga", 0.3274, 0.6611, 0.9996], ["Ga", 0.3297, 0.1692, 0.0009], ["Ga", 0.4978, 0.502, 0.0013], ["Ga", 0.6609, 0.8322, 0.9991], ["Ga", 0.49, 0.9979, 0.0024], ["Ga", 0.6616, 0.3347, 0.0001], ["Ga", 0.8349, 0.6696, 0.0033], ["Ga", 0.8231, 0.1624, 0.998], ["N", 0.1604, 0.6615, 0.0123], ["N", 0.3284, 0.9997, 0.0159], ["N", 0.1608, 0.1635, 0.0141], ["N", 0.3302, 0.4974, 0.0142], ["N", 0.4931, 0.8299, 0.0138], ["N", 0.4998, 0.3377, 0.0142], ["N", 0.6659, 0.6705, 0.0143], ["N", 0.826, 0.9998, 0.0122], ["N", 0.6606, 0.1671, 0.0132], ["N", 0.8319, 0.4982, 0.0141], ["N", 0.9981, 0.8344, 0.0157], ["N", 0.9901, 0.3264, 0.0132], ["Ga", 0.1657, 0.6654, 0.0554], ["Ga", 0.3328, 0.0003, 0.0569], ["Ga", 0.1655, 0.1661, 0.0557], ["Ga", 0.3327, 0.4992, 0.0559], ["Ga", 0.499, 0.8323, 0.0559], ["Ga", 0.5002, 0.3339, 0.0562], ["Ga", 0.6664, 0.6677, 0.0563], ["Ga", 0.8327, 0.0004, 0.055], ["Ga", 0.6668, 0.1673, 0.0558], ["Ga", 0.8338, 0.4995, 0.0561], ["Ga", 0.0002, 0.8345, 0.0568], ["Ga", 0.9985, 0.332, 0.0553], ["N", 0.0, 0.5, 0.0698], ["N", 0.1667, 0.8333, 0.0698], ["N", 0.0, 0.0, 0.0698], ["N", 0.1667, 0.3333, 0.0698], ["N", 0.3333, 0.6667, 0.0698], ["N", 0.3333, 0.1667, 0.0698], ["N", 0.5, 0.5, 0.0698], ["N", 0.6667, 0.8333, 0.0698], ["N", 0.5, 0.0, 0.0698], ["N", 0.6667, 0.3333, 0.0698], ["N", 0.8333, 0.6667, 0.0698], ["N", 0.8333, 0.1667, 0.0698], ["Ga", 0.0, 0.5, 0.112], ["Ga", 0.1667, 0.8333, 0.112], ["Ga", 0.0, 0.0, 0.112], ["Ga", 0.1667, 0.3333, 0.112], ["Ga", 0.3333, 0.6667, 0.112], ["Ga", 0.3333, 0.1667, 0.112], ["Ga", 0.5, 0.5, 0.112], ["Ga", 0.6667, 0.8333, 0.112], ["Ga", 0.5, 0.0, 0.112], ["Ga", 0.6667, 0.3333, 0.112], ["Ga", 0.8333, 0.6667, 0.112], ["Ga", 0.8333, 0.1667, 0.112], ["N", 0.1667, 0.6667, 0.1258], ["N", 0.3333, 1.0, 0.1258], ["N", 0.1667, 0.1667, 0.1258], ["N", 0.3333, 0.5, 0.1258], ["N", 0.5, 0.8333, 0.1258], ["N", 0.5, 0.3333, 0.1258], ["N", 0.6667, 0.6667, 0.1258], ["N", 0.8333, 1.0, 0.1258], ["N", 0.6667, 0.1667, 0.1258], ["N", 0.8333, 0.5, 0.1258], ["N", 0.0, 0.8333, 0.1258], ["N", 1.0, 0.3333, 0.1258], ["Ga", 0.1667, 0.6667, 0.168], ["Ga", 0.3333, 1.0, 0.168], ["Ga", 0.1667, 0.1667, 0.168], ["Ga", 0.3333, 0.5, 0.168], ["Ga", 0.5, 0.8333, 0.168], ["Ga", 0.5, 0.3333, 0.168], ["Ga", 0.6667, 0.6667, 0.168], ["Ga", 0.8333, 1.0, 0.168], ["Ga", 0.6667, 0.1667, 0.168], ["Ga", 0.8333, 0.5, 0.168], ["Ga", 0.0, 0.8333, 0.168], ["Ga", 1.0, 0.3333, 0.168], ["N", 0.0, 0.5, 0.1818], ["N", 0.1667, 0.8333, 0.1818], ["N", 0.0, 0.0, 0.1818], ["N", 0.1667, 0.3333, 0.1818], ["N", 0.3333, 0.6667, 0.1818], ["N", 0.3333, 0.1667, 0.1818], ["N", 0.5, 0.5, 0.1818], ["N", 0.6667, 0.8333, 0.1818], ["N", 0.5, 0.0, 0.1818], ["N", 0.6667, 0.3333, 0.1818], ["N", 0.8333, 0.6667, 0.1818], ["N", 0.8333, 0.1667, 0.1818], ["Ga", 0.0, 0.5, 0.2239], ["Ga", 0.1667, 0.8333, 0.2239], ["Ga", 0.0, 0.0, 0.2239], ["Ga", 0.1667, 0.3333, 0.2239], ["Ga", 0.3333, 0.6667, 0.2239], ["Ga", 0.3333, 0.1667, 0.2239], ["Ga", 0.5, 0.5, 0.2239], ["Ga", 0.6667, 0.8333, 0.2239], ["Ga", 0.5, 0.0, 0.2239], ["Ga", 0.6667, 0.3333, 0.2239], ["Ga", 0.8333, 0.6667, 0.2239], ["Ga", 0.8333, 0.1667, 0.2239], ["N", 0.1667, 0.6667, 0.2377], ["N", 0.3333, 1.0, 0.2377], ["N", 0.1667, 0.1667, 0.2377], ["N", 0.3333, 0.5, 0.2377], ["N", 0.5, 0.8333, 0.2377], ["N", 0.5, 0.3333, 0.2377], ["N", 0.6667, 0.6667, 0.2377], ["N", 0.8333, 1.0, 0.2377], ["N", 0.6667, 0.1667, 0.2377], ["N", 0.8333, 0.5, 0.2377], ["N", 0.0, 0.8333, 0.2377], ["N", 1.0, 0.3333, 0.2377], ["H", 0.3333, 1.0, 0.2597], ["H", 0.1667, 0.1667, 0.2597], ["H", 0.3333, 0.5, 0.2597], ["H", 0.5, 0.8333, 0.2597], ["H", 0.6667, 0.6667, 0.2597], ["H", 0.6667, 0.1667, 0.2597], ["H", 0.8333, 0.5, 0.2597], ["H", 0.0, 0.8333, 0.2597], ["H", 1.0, 0.3333, 0.2597], ["Al", 0.9922, 0.8254, 0.948], ["Al", 0.0094, 0.2447, 0.7807], ["O", 0.5551, 0.8324, 0.8338], ["Mg", 0.0227, 0.8461, 0.7409], ["O", 0.1826, 0.939, 0.7651], ["O", 0.9875, 0.0559, 0.6485], ["Al", 0.5046, 0.9281, 0.8113], ["Al", 0.2072, 0.798, 0.8364], ["O", 0.7957, 0.3413, 0.906], ["O", 0.5417, 0.5436, 0.9613], ["O", 0.5599, 0.0716, 0.8698], ["O", 0.7118, 0.2773, 0.7626], ["O", 0.9907, 0.002, 0.7211], ["Mg", 0.1903, 0.1778, 0.8494], ["Al", 0.2036, 0.4931, 0.8246], ["O", 0.2459, 0.8501, 0.8728], ["Al", 0.8848, 0.3882, 0.6613], ["Al", 0.9862, 0.8813, 0.8107], ["O", 0.465, 0.9844, 0.9622], ["O", 0.8897, 0.4821, 0.7999], ["O", 0.1331, 0.0513, 0.813], ["Al", 0.7238, 0.7016, 0.7689], ["Al", 0.6201, 0.4675, 0.7965], ["O", 0.1239, 0.2107, 0.69], ["O", 0.1633, 0.8639, 0.9631], ["O", 0.6902, 0.3284, 0.7109], ["O", 0.8179, 0.3001, 0.8454], ["O", 0.7396, 0.8301, 0.8873], ["O", 0.6966, 0.3779, 0.9595], ["O", 0.1052, 0.3111, 0.8386], ["O", 0.3487, 0.6856, 0.6426], ["O", 0.1046, 0.423, 0.7895], ["Mg", 0.8268, 0.9987, 0.7386], ["O", 0.9698, 0.8277, 0.6765], ["Al", 0.3575, 0.9879, 0.7618], ["O", 0.3154, 0.0106, 0.9125], ["Al", 0.182, 0.6327, 0.6579], ["O", 0.5427, 0.7699, 0.6896], ["O", 0.8578, 0.8619, 0.8338], ["O", 0.1832, 0.3532, 0.6437], ["Al", 0.4629, 0.1498, 0.8178], ["O", 0.6834, 0.5178, 0.762], ["Al", 0.6882, 0.5313, 0.9485], ["O", 0.1355, 0.6089, 0.8324], ["Al", 0.3336, 0.6946, 0.7703], ["O", 0.3076, 0.1982, 0.6405], ["O", 0.3972, 0.143, 0.7832], ["Al", 0.4747, 0.3635, 0.8636], ["Al", 0.3548, 0.1466, 0.7085], ["O", 0.6012, 0.108, 0.8108], ["O", 0.1685, 0.6699, 0.7635], ["O", 0.3183, 0.6223, 0.9595], ["O", 0.1607, 0.8194, 0.7133], ["O", 0.3909, 0.4942, 0.6873], ["Al", 0.3235, 0.0117, 0.95], ["O", 0.7567, 0.1464, 0.9559], ["Mg", 0.0758, 0.6316, 0.7206], ["Al", 0.1329, 0.2027, 0.7303], ["Al", 0.7774, 0.4496, 0.7414], ["Al", 0.6928, 0.2425, 0.8727], ["O", 0.4927, 0.4816, 0.6424], ["O", 0.9206, 0.5441, 0.6811], ["Al", 0.1457, 0.9152, 0.8923], ["O", 0.609, 0.8259, 0.959], ["O", 0.3403, 0.5586, 0.8517], ["Al", 0.602, 0.9741, 0.9442], ["Al", 0.7766, 0.4855, 0.8902], ["O", 0.172, 0.3924, 0.7299], ["Al", 0.481, 0.6544, 0.9444], ["Al", 0.2998, 0.5396, 0.711], ["Al", 0.6329, 0.1624, 0.7324], ["O", 0.7042, 0.5659, 0.9116], ["O", 0.1537, 0.3309, 0.9613], ["O", 0.0375, 0.5023, 0.6395], ["Al", 0.996, 0.3447, 0.7232], ["O", 0.9665, 0.9566, 0.9611], ["Al", 0.2186, 0.1053, 0.7785], ["O", 0.1785, 0.7916, 0.6477], ["Al", 0.6293, 0.386, 0.6798], ["Al", 0.8139, 0.3242, 0.9431], ["Al", 0.9202, 0.218, 0.8404], ["Al", 0.895, 0.9397, 0.8668], ["Al", 0.032, 0.5201, 0.7771], ["O", 0.3859, 0.2189, 0.8408], ["O", 0.9516, 0.4568, 0.742], ["O", 0.4774, 0.6142, 0.9078], ["O", 0.9494, 0.3134, 0.6877], ["Al", 0.4974, 0.6484, 0.8286], ["O", 0.6827, 0.7993, 0.7454], ["O", 0.5686, 0.5555, 0.8564], ["O", 0.8746, 0.2293, 0.6416], ["O", 0.853, 0.0785, 0.8645], ["O", 0.3569, 0.1684, 0.9633], ["Al", 0.149, 0.8624, 0.679], ["O", 0.884, 0.5792, 0.8638], ["O", 0.4518, 0.2925, 0.6863], ["Al", 0.9599, 0.5835, 0.8322], ["O", 0.1827, 0.4833, 0.9077], ["O", 0.8458, 0.667, 0.9631], ["Al", 0.7498, 0.2759, 0.8029], ["O", 0.6044, 0.6165, 0.8007], ["O", 0.9846, 0.4505, 0.9575], ["O", 0.0121, 0.7964, 0.9131], ["O", 0.6221, 0.337, 0.8144], ["O", 0.8826, 0.6419, 0.7284], ["O", 0.219, 0.0385, 0.6842], ["O", 0.7091, 0.3568, 0.6482], ["O", 0.3562, 0.9376, 0.8223], ["Al", 0.0466, 0.0216, 0.6832], ["O", 0.5305, 0.9824, 0.6448], ["Al", 0.5591, 0.8228, 0.7259], ["Al", 0.1545, 0.4673, 0.9436], ["O", 0.8663, 0.1907, 0.8031], ["O", 0.5269, 0.9147, 0.9103], ["Al", 0.0214, 0.2349, 0.6615], ["O", 0.8985, 0.8164, 0.7767], ["O", 0.6155, 0.3477, 0.8764], ["O", 0.1955, 0.5961, 0.6936], ["O", 0.3261, 0.3377, 0.8817], ["O", 0.1165, 0.1828, 0.7702], ["O", 0.3596, 0.6167, 0.8008], ["Al", 0.6348, 0.6523, 0.8889], ["Al", 0.3353, 0.3394, 0.6623], ["Al", 0.514, 0.8284, 0.6562], ["O", 0.6261, 0.7691, 0.6419], ["O", 0.3987, 0.6737, 0.7372], ["Mg", 0.6497, 0.9383, 0.8714], ["O", 0.0455, 0.7661, 0.8227], ["O", 0.4467, 0.0753, 0.7286], ["O", 0.0773, 0.0086, 0.8747], ["Al", 0.4131, 0.9581, 0.8907], ["O", 0.4381, 0.8829, 0.774], ["O", 0.2823, 0.1903, 0.7365], ["Al", 0.5541, 0.618, 0.6694], ["Al", 0.8634, 0.6583, 0.691], ["Al", 0.3136, 0.4873, 0.8872], ["O", 0.9295, 0.1985, 0.7451], ["O", 0.6833, 0.5736, 0.6826], ["O", 0.6528, 0.0112, 0.7271]]}, "definitions": "The barrier for holes is the channel's valence edge less the insulator's, and that for electrons is the insulator's conduction edge less the channel's. By our own rule, the glass's valence edge passes over one filled level for every 20 anions, which in oxides usually puts it 0.2 to 0.7 eV under the highest, and with nitrogen can put it further. Its conduction edge passes over up to as many empty levels that are spread over fewer than ten atoms.", "run_times": ["r²SCAN and HSE06 on the channel's crystal (4 atoms): 11 s on 16 vCPUs (Intel Xeon).", "melt, quench and vibrations of the glass with PET-MAD, 6 runs (125 atoms): 3,907 to 4,171 s each on 4 vCPUs (AMD EPYC).", "r²SCAN relaxation of the glass in the DFT code, 6 runs (125 atoms): 93 to 195 s each on 16 vCPUs (AMD EPYC).", "levels of the glass in the DFT code, once with HSE06 and twice with dielectric-dependent PBE0, 6 runs (125 atoms): 194 to 330 s each on 16 vCPUs (AMD EPYC).", "melt and quench of the insulator on the channel with PET-MAD, 10 runs (307 atoms): 733 to 1,926 s each on 16 vCPUs (AMD EPYC, Intel Xeon).", "r²SCAN relaxation of the stack in the DFT code, 10 runs (397 atoms): 263 to 582 s each on 16 vCPUs (AMD EPYC, Intel Xeon)."]}